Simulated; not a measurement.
{"property": "how strain changes a hop's barrier", "host": "θ-Al2O3", "formula": "Al2O3", "defect": "an interstitial Zn", "symbol": "Zn_i", "method": "Plane-wave PAW DFT, in a supercell of 190 sites with one k-point away from Γ, Gaussian smearing of 0.01 eV and no symmetry, at 0 K and without vibrations, dispersion or spin–orbit coupling. The starts are the lowest form and the highest saddle of the lowest path for long-range travel that a search with elastic bands had found in r²SCAN, without strain and with an older build. r²SCAN relaxed the atoms to 0.005 eV/Å without strain, and to 0.01 at each strain of the series. The saddle, to twice those forces, came from a minimum-mode search that tested its curvature and order once but not its ends, and was mostly followed by relaxations across that mode and our own Newton steps along it. HSE06 and PBEsol each moved the atoms again, without strain. Each method has its own lattice and elastic constants, and its cutoff's middle is 570 eV in r²SCAN, 510 eV in HSE06 and 510 eV in PBEsol. Each relaxed cell was searched for lower electronic states. A strained one starts from the unstrained structure and magnetic order, so another form may come lower under strain. Dipoles come from the stress less the perfect supercell's, averaged over the defect's own symmetry. Charged formation energies have Kumagai and Oba's correction, with r²SCAN's static permittivity and its slope in the strain. Their dipoles take the band edge's own slope, in place of the program's estimated offset. A barrier is a plain difference of energies.", "known_error": "This kind missed its check against measurements. The main methods missed five measured migration volumes, all small, by 93% of their mean size on average. Only one was in a host with a gap, germanium, where r²SCAN has the right sign but over twice the size. No saddle's anisotropy was checked. A migration volume can depend on the supercell's size, mostly in oxides and Ge. In r²SCAN a larger supercell changed 13 of 77 migration volumes by over 10% and 0.5 Å³, with a median of 19% among those. Ten of them were among the 32 in oxides, and two among the five in Ge.", "definitions": "Strain and stress are positive in tension. The conventional cell's a lies along x and its b in the plane of x and y, and tensors are listed as xx, yy, zz, yz, xz and xy. The elastic dipole is minus the formation energy's slope in the strain, with the atoms' chemical potentials fixed. The relaxation volume is that energy's slope in the pressure, where 1 Å³ is 6.24 meV/GPa. It's the crystal's change of volume at a fixed number of sites. An atom's listed neighbours are only its nearest, and may leave out bonds that are over about a tenth longer. A charged defect's values depend on where its electrons go, and have the Fermi level tied to the valence band's top unless they name the conduction band. Where a strain splits either edge, dipoles and slopes take its mean. The barrier is the saddle's energy over the lowest form's, which needn't lie beside it, and leaves out the defect's formation. The migration dipole is the saddle's less the mean over the lowest form's orientations, and a positive migration volume means that pressure raises the barrier. Under biaxial strain the crystal is a film on the named plane with a free face, and under uniaxial stress a bar along the named direction with free sides, both by linear elasticity.", "notes": ["This charge needn't be the stable one at a given Fermi level.", "The series changes the barrier by more than the margin at which the search met another form. No such rival was strained, so at the larger strains this needn't be the barrier to travel.", "Without strain, one such path runs only along one line, or any equivalent one, and the search found none as low that spreads further.", "At a biaxial strain of -2% in r²SCAN, the lowest form may have changed its form, as an atom moved 0.50 Å."], "host_crystal": {"space_group": "C2/m", "a_b_c_Å": {"r²SCAN": [11.809, 2.91, 5.621], "HSE06": [11.802, 2.908, 5.615], "PBEsol": [11.814, 2.919, 5.635]}, "β_in_r²SCAN_degrees": 104.1, "volume_per_atom_Å3": {"r²SCAN": 9.37, "HSE06": 9.35, "PBEsol": 9.42}, "bulk_modulus_GPa": {"r²SCAN": 203, "HSE06": 203, "PBEsol": 190}, "elastic_constants_in_r²SCAN_GPa": {"C11": 298, "C12": 123, "C13": 147, "C15": -30, "C22": 428, "C23": 71, "C25": 16, "C33": 444, "C35": 17, "C44": 83, "C46": 23, "C55": 113, "C66": 133}, "band_gap_eV": {"r²SCAN": 5.57, "HSE06": 6.6, "PBEsol": 4.55}, "gap_under_pressure_meV_per_GPa": {"r²SCAN": 44.9, "HSE06": 45.4, "PBEsol": 44.9}}, "lowest_form": {"charge": 2, "net_spin_μB": 0, "structure_in_r²SCAN": {"point_group_within_0.1_Å": "m", "in_words": "One Zn lies between the sites, with 2 O at 1.81 to 1.84 Å, 2 O at 2.00 to 2.01 Å, 1 Al at 2.38 Å and 1 Al at 2.58 Å. One Al lies between the sites, with 4 O at 1.75 to 1.84 Å and 1 Al at 2.44 Å. A site of Al, which in the perfect crystal has 4 neighbours at a mean 1.76 Å, is empty, with 3 O at 1.78 to 1.83 Å and 1 O at 2.04 Å from its middle. The host's other largest moves are Al by 0.38 Å.", "nearest_atoms_Å": ["Al 1.24 0.00 -0.32", "Zn -1.32 -0.01 -0.06", "O 1.09 -1.44 0.65", "O 1.09 1.45 0.65", "O -0.15 0.01 -1.43", "O -1.40 0.00 1.78", "O 3.08 0.00 -0.16", "O -2.76 -1.41 -0.14", "O -2.76 1.39 -0.15", "Al -3.30 0.00 1.27", "Al 3.05 0.00 -1.96"]}, "Bader_charges_and_volumes_in_r²SCAN": "Zn +1.26 e and 9.3 Å³; Al +2.58 e and 3.1 Å³; the perfect host's Al +2.59 e and 3.3 Å³; the perfect host's O -1.73 e and 13.4 Å³", "elastic_dipole_eV": {"r²SCAN": [24.3, 5.7, 22.3, 0.0, -4.7, 0.0], "HSE06": [24.6, 5.5, 22.4, 0.0, -4.5, 0.0], "PBEsol": [21.4, 4.4, 22.1, 0.0, -4.1, 0.0]}, "relaxation_volume_Å3": {"r²SCAN": 14.1, "HSE06": 14.2, "PBEsol": 13.6}, "relaxation_volume_with_the_Fermi_level_at_the_conduction_band_Å3": {"r²SCAN": 28.5, "HSE06": 28.8, "PBEsol": 28.0}}, "saddle": {"charge": 2, "net_spin_μB": 0, "structure_in_r²SCAN": {"point_group_within_0.1_Å": "-1", "in_words": "One Zn lies between the sites, with 2 O at 1.78 Å and 2 Al at 2.45 Å. The host's other largest moves are Al by 0.37 Å, Al by 0.37 Å, O by 0.32 Å and O by 0.32 Å.", "nearest_atoms_Å": ["Zn 0.00 0.00 0.00", "O 1.51 -0.79 -0.50", "O -1.51 0.79 0.50", "Al 1.92 -0.78 1.31", "Al -1.92 0.78 -1.31"]}, "Bader_charges_and_volumes_in_r²SCAN": "Zn +1.19 e and 9.1 Å³", "elastic_dipole_eV": {"r²SCAN": [22.3, 15.7, 8.1, -0.2, 3.8, -4.9], "HSE06": [22.5, 15.9, 7.6, -0.2, 4.2, -4.9], "PBEsol": [20.2, 14.8, 8.1, 0.0, 3.8, -4.3]}, "relaxation_volume_Å3": {"r²SCAN": 13.1, "HSE06": 13.2, "PBEsol": 13.3}, "relaxation_volume_with_the_Fermi_level_at_the_conduction_band_Å3": {"r²SCAN": 27.5, "HSE06": 27.7, "PBEsol": 27.7}}, "hop": {"largest_moves_between_its_ends": "Zn by (0.3, 1.4, -0.3) Å", "barrier_eV": {"r²SCAN": 0.9, "HSE06": 1.0, "PBEsol": 0.87}, "migration_dipole_eV": {"r²SCAN": [-2.0, 10.0, -14.3, -0.2, 8.6, -4.9], "HSE06": [-2.1, 10.3, -14.9, -0.2, 8.7, -4.9], "PBEsol": [-1.3, 10.4, -14.0, 0.0, 7.9, -4.3]}, "migration_volume_Å3": {"r²SCAN": -1.0, "HSE06": -1.1, "PBEsol": -0.3}, "slopes_of_the_barrier": {"meV_per_%_of_biaxial_strain": {"(0 0 1)": {"r²SCAN": -169, "HSE06": -174, "PBEsol": -188}}, "meV_per_%_of_strain_under_uniaxial_stress": {"[1 0 0]": {"r²SCAN": -29, "HSE06": -28, "PBEsol": -38}}}, "classical_rates_with_an_assumed_prefactor_of_1e13_per_s": {"at_400_°C": {"log10_of_hops_per_s": {"r²SCAN": 6.3, "HSE06": 5.5, "PBEsol": 6.5}, "factor_at_1_GPa_of_pressure": {"r²SCAN": 1.1, "HSE06": 1.1, "PBEsol": 1.0}, "range_of_the_methods_in_decades": 1.0}}}, "agreement_of_the_methods": "Each of the defect's volumes and slopes has 3 methods. Of the 7 that aren't close to zero, they agree on every sign, and their range is a median 4% of the largest size.", "series_in_r²SCAN": {"hydrostatic_pressure": {"volume_change_%": [-1.5, 0.0, 1.5], "pressure_GPa": [3.14, 0.0, -2.97], "lowest_form": {"mean_distance_from_Zn_to_its_4_nearest_O_Å": [1.911, 1.917, 1.923]}, "saddle": {"mean_distance_from_Zn_to_its_2_nearest_O_Å": [1.771, 1.776, 1.781]}, "barrier_eV": [0.881, 0.896, 0.92]}, "biaxial_strain_on_(0 0 1)": {"strain_%": [-2.0, -1.0, 0.0, 1.0, 2.0], "stress_GPa": [-8.51, -4.3, 0.0, 4.27, 8.45], "volume_change_per_unit_strain": 1.5, "lowest_form": {"mean_distance_from_Zn_to_its_4_nearest_O_Å": [1.946, 1.921, 1.917, 1.919, 1.925]}, "saddle": {"mean_distance_from_Zn_to_its_2_nearest_O_Å": [1.76, 1.768, 1.776, 1.784, 1.794]}, "barrier_eV": [1.501, 1.112, 0.896, 0.762, 0.678]}, "uniaxial_stress_along_[1 0 0]": {"strain_%": [-1.0, 0.0, 1.0], "stress_GPa": [-2.09, 0.0, 2.14], "volume_change_per_unit_strain": 0.45, "lowest_form": {"mean_distance_from_Zn_to_its_4_nearest_O_Å": [1.917, 1.917, 1.917]}, "saddle": {"mean_distance_from_Zn_to_its_2_nearest_O_Å": [1.772, 1.776, 1.78]}, "barrier_eV": [0.93, 0.896, 0.871]}}, "run_times": ["r²SCAN relaxation and search for lower states of the perfect supercell, in the DFT code (190 atoms): 121 s on 8 vCPUs (AMD EPYC).", "r²SCAN relaxation and search for lower states, in the DFT code, 2 runs (191 atoms): 175 to 245 s each on 8 vCPUs (AMD EPYC 9755, Intel Xeon).", "r²SCAN relaxations and searches for lower states under strain of the perfect supercell, in the DFT code, 3 runs (190 atoms): 175 to 450 s each on 8 vCPUs (AMD EPYC).", "r²SCAN relaxations and searches for lower states under strain, in the DFT code (191 atoms): 2,017 s on 8 vCPUs (Intel Xeon).", "r²SCAN saddle search and search for lower states, in the DFT code (191 atoms): 1,029 s on 8 vCPUs (Intel Xeon).", "r²SCAN saddle searches and searches for lower states under strain, in the DFT code (191 atoms): 1,344 s on 8 vCPUs (AMD EPYC 9755).", "HSE06 relaxation and search for lower states of the perfect supercell, in the DFT code (190 atoms): 25 s on one H200.", "HSE06 relaxation and search for lower states, in the DFT code (191 atoms): 26 s on one H100.", "HSE06 saddle search and search for lower states, in the DFT code (191 atoms): 29 s on one H100.", "PBEsol relaxation and search for lower states of the perfect supercell, in the DFT code (190 atoms): 55 s on 8 vCPUs (AMD EPYC).", "PBEsol relaxation and search for lower states, in the DFT code (191 atoms): 104 s on 8 vCPUs (AMD EPYC 9755).", "PBEsol saddle search and search for lower states, in the DFT code (191 atoms): 203 s on 8 vCPUs (AMD EPYC 9755)."]}